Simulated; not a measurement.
{"material": "amorphous Sn₇₁Ga₁₆Mg₁₃ oxide", "nominal_atomic_percent": {"Ga": 5.73, "Mg": 4.66, "O": 64.16, "Sn": 25.45}, "how_its_cells_were_made": "The learned potential PET-MAD-S 1.6 cooled 6 melts of about 102 atoms (starting temperature 3100 to 3600 K) at 67 to 79 K/ps, with its pressure corrected to DFT's, to 45% of their starting temperature, and then to 300 K in a few ps. VASP, in r²SCAN+rVV10 without spin, then relaxed each glass's atoms and volume at 0 K. Springs kept the hot anions from pairing. So fast a quench leaves more disorder than a real glass has, and the composition may really crystallise or unmix.", "cell": "Number 3 of 6. One cell's values scatter about the glass's.", "atoms_in_the_cell": {"Ga": 6, "Mg": 5, "O": 64, "Sn": 25}, "structure": {"method": "A learned potential's quench, last relaxed in r²SCAN+rVV10 by our DFT code.", "cubic_cell_side_angstrom": 10.668, "positions_angstrom": {"Ga": [[3.98, 10.65, 2.33], [8.14, 8.64, 0.56], [6.43, 6.46, 4.08], [8.58, 1.37, 4.77], [3.04, 1.02, 4.93], [7.41, 0.39, 1.93]], "Mg": [[8.95, 7.87, 7.8], [0.64, 2.81, 4.32], [3.65, 3.81, 6.3], [2.89, 10.33, 9.85], [8.36, 3.58, 2.67]], "O": [[9.95, 4.88, 9.18], [3.94, 8.8, 2.08], [6.1, 6.16, 5.87], [6.8, 2.17, 1.56], [8.1, 9.16, 9.35], [6.54, 9.74, 0.82], [0.34, 7.56, 7.97], [4.25, 6.15, 0.4], [5.02, 6.49, 2.94], [10.07, 4.16, 3.67], [5.48, 3.48, 7.06], [1.03, 3.63, 7.86], [0.16, 5.14, 6.05], [3.05, 8.01, 7.63], [8.73, 9.41, 2.19], [2.8, 10.29, 3.76], [5.29, 2.51, 9.78], [10.16, 1.76, 8.29], [9.3, 4.76, 1.28], [4.42, 10.61, 8.7], [6.88, 4.41, 10.63], [9.78, 9.75, 7.48], [4.8, 3.92, 1.99], [1.06, 8.82, 2.29], [4.96, 6.02, 8.24], [10.62, 10.01, 0.3], [1.41, 7.99, 5.52], [7.86, 3.39, 8.47], [5.97, 8.84, 6.98], [1.33, 10.64, 8.7], [3.11, 0.68, 0.82], [3.7, 1.8, 3.11], [0.61, 2.77, 0.27], [1.84, 0.17, 6.19], [4.59, 3.95, 4.52], [1.11, 6.03, 0.64], [7.7, 5.31, 3.63], [7.79, 10.41, 5.18], [8.31, 4.59, 6.35], [4.79, 0.8, 5.78], [1.9, 4.01, 2.69], [7.76, 6.38, 8.59], [9.99, 6.92, 3.45], [10.34, 10.0, 4.34], [2.4, 8.45, 10.24], [3.25, 2.39, 7.85], [7.28, 2.65, 4.28], [2.21, 5.7, 8.77], [2.95, 3.7, 10.66], [9.56, 7.47, 0.04], [3.19, 5.75, 5.97], [9.89, 2.28, 5.7], [5.11, 8.28, 9.92], [2.16, 6.45, 3.23], [8.85, 7.44, 5.82], [4.28, 8.42, 4.93], [6.87, 0.86, 8.43], [8.56, 0.99, 10.66], [7.2, 7.05, 0.91], [6.88, 8.28, 3.96], [2.19, 2.58, 5.48], [0.98, 1.47, 2.8], [8.93, 1.22, 2.86], [5.78, 0.23, 3.19]], "Sn": [[5.37, 7.74, 1.25], [5.55, 2.53, 3.35], [1.49, 6.31, 6.89], [5.06, 1.66, 7.83], [6.17, 9.65, 8.89], [2.18, 2.36, 1.44], [8.47, 5.7, 10.39], [6.71, 4.98, 7.52], [1.12, 4.35, 9.84], [1.04, 9.26, 7.1], [10.52, 10.57, 2.41], [4.86, 4.25, 0.05], [9.73, 0.08, 9.24], [2.46, 8.35, 3.78], [3.6, 5.06, 3.21], [9.65, 3.58, 7.46], [8.87, 8.7, 4.27], [9.24, 5.64, 4.91], [7.27, 2.36, 10.08], [0.27, 5.43, 2.37], [4.59, 7.25, 6.55], [0.73, 8.06, 0.46], [3.56, 7.05, 9.38], [5.86, 9.82, 5.07], [1.44, 1.7, 7.43]]}}, "density": {"method": "The volume that VASP's r²SCAN+rVV10 gave after the learned potential's quench.", "known_error": "It was 4% from the measured density (root mean square) in 45 oxide glasses and dense films.", "g_per_cm3": 6.2}, "thermal_conductivity": {"method": "Calculated by the harmonic theory of Allen and Feldman, in r²SCAN+rVV10 without spin, by our plane-wave PAW DFT code. That relaxed the cell's atoms again at its volume, to 0.003 eV/Å, and found its force constants by perturbation theory, at 500 eV and Γ. They were interpolated to 4×4×4 wavevectors, with the long-ranged forces of the Born charges. A mode's diffusivity sums its couplings to the others by the heat flux, and we gave that sum's delta function a Gaussian's standard deviation of 1.1 meV, which is four spacings of the lower half of the modes. The modes have Bose–Einstein statistics, and the structure is frozen at every temperature. Anharmonicity, the long free paths of sound waves, any electrons' heat and a film's interfaces are left out.", "known_error": "It usually reads low, and it failed its check on films. For about 55 bulk oxide glasses at room temperature, it gave a median 0.8 of the measured value, and 0.65 to 1.1 for eight in ten. About a quarter of those were measured as diffusivities, which we multiplied by our own heat capacities. For 19 oxide and nitride films the median was 0.8 too, but that range was 0.5 to 1.6, and it predicted the changes between one laboratory's films no better than assuming none. In–Zn and In–Ga–Zn oxides read 0.45 to 0.75, and no oxide of Hf or Zr could be checked. Other temperatures are nearly unchecked, and the cold values can be much lower still, as Si₃N₄'s was at 100 K.", "at_300_k_w_per_m_k": 0.865, "along_x_y_and_z_at_300_k_w_per_m_k": [0.897, 0.919, 0.78], "by_temperature_w_per_m_k": {"100 K": 0.449, "150 K": 0.615, "200 K": 0.73, "250 K": 0.81, "300 K": 0.865, "400 K": 0.934, "500 K": 0.971, "600 K": 0.993}}, "dielectric_response": {"method": "Perturbation theory in r²SCAN+rVV10 by our DFT code, on a shifted 2×2×2 mesh, with the ions' part from the harmonic modes at Γ. One soft mode can dominate that part in a cell.", "known_error": "These weren't themselves checked against measurements. In 356 oxide cells both constants were a median 2% above those of a method in VASP, whose static constant erred by about 25% against measured oxides. That one was 1.6 to 1.8 times too high for five of nine films with much La or Zr, and only 0.4 to 0.6 of the four highest measured constants, those of Nb₂O₅, SrTa₂O₆, LaLuO₃ and a bismuth borate.", "electronic_dielectric_constant": 4.12, "static_dielectric_constant": 14.3, "mean_born_charges_e": {"Ga": 3.0, "Mg": 2.19, "O": -2.05, "Sn": 4.1}}, "run_times": ["r²SCAN+rVV10 relaxation, perturbation theory with a field and Allen–Feldman sums in our DFT code (100 atoms): 673 s on 16 vCPUs (AMD EPYC)."]}